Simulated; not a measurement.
{"formula": "Sc4SeS3", "space_group": "P6_3/mmc", "property": "relaxed structure and formation energy", "method": {"name": "r²SCAN", "program": "dft", "known_error": "On compounds other than oxides and halides in our tests, it missed measured formation enthalpies by 0.06 eV per atom and volumes by 1.6% on average. Its competing phases and elements may have used any of our builds. Put on one zero, their energies agreed within 0.13 meV per atom in nine of ten, but about one magnetic run in fifty ended in another state."}, "notes": ["A learned potential took the relaxation's first steps, and DFT finished it. No distortion of lower symmetry was looked for, except any that an order of spins or orbitals brings, so the crystal may be unstable against one.", "The hull is built from a list of measured and predicted phases of these elements, in the same method. Most of those were relaxed by a learned potential and then loosely by DFT, which in a few left the potential's cell as it was.", "In our tests the cohesive energies of 22 transition metals missed by 0.4 eV per atom on average, and a compound carries its elements' errors in proportion.", "The states at the Fermi level are averaged over about 0.1 eV.", "A label such as Sc1 counts that element's sites, in the structure's order.", "The formation energy is relative to hcp Sc (ferromagnetic in r²SCAN, unlike the real metal; the moments lower that metal by about 40 meV per Sc atom), trigonal Se and orthorhombic S₈."], "caution": "Some of these results are doubtful; see the notes after them.", "structure": {"cell": {"a": 3.701, "c": 24.694}, "sites": [["Sc", "4e", 0, 0, 0.1785], ["Sc", "4f", "1/3", "2/3", 0.0642], ["Se", "2c", "1/3", "2/3", 0.25], ["S", "2a", 0, 0, 0], ["S", "4f", "1/3", "2/3", 0.6216]], "relaxed_in": "r²SCAN", "before_relaxation": {"source": "a guess, made by putting other elements into another crystal's structure, and relaxing or resizing it with learned potentials", "space_group": "P6_3/mmc", "cell": {"a": 3.705, "c": 24.636}, "sites": [["Sc", "4e", 0, 0, 0.1792], ["Sc", "4f", "1/3", "2/3", 0.0626], ["Se", "2c", "1/3", "2/3", 0.25], ["S", "2a", 0, 0, 0], ["S", "4f", "1/3", "2/3", 0.6214]]}}, "values": {"formation_energy_eV_per_atom": -2.059, "energy_above_hull_meV_per_atom": 12, "cohesive_energy_eV_per_atom": 5.5, "band_gap_eV": 0.0, "states_at_fermi_level_per_eV_per_atom": 0.42, "unenhanced_sommerfeld_coefficient_mJ_per_K2_per_mol_of_atoms": 0.99, "density_g_per_cm3": 4.02, "volume_Å3_per_atom": 18.31, "magnetic_order": "none", "dimensions_of_bonding": 3, "is_polar": false, "nearest_neighbours_Å": {"Sc–S": 2.56, "Sc–Se": 2.77}, "neighbours": {"Sc1": "3 S at 2.56 Å, 3 Se at 2.77 Å and 4 Sc (1 at 3.53 and 3 at 3.54 Å) [ScS₃Se₃ octahedron, angles 84 to 93°]", "Sc2": "6 S (3 at 2.56 and 3 at 2.66 Å) and 3 Sc at 3.54 Å [ScS₆ octahedron]", "Se": "6 Sc at 2.77 Å", "S1": "6 Sc at 2.66 Å", "S2": "6 Sc at 2.56 Å"}, "lowest_mixture_of_other_formulas": [{"formula": "ScS", "space_group": "P6_3/mmc", "share_of_atoms": 0.5, "formation_energy_eV_per_atom": -2.123, "structure_is_by_analogy": true}, {"formula": "Sc2SeS", "space_group": "P6_3/mmc", "share_of_atoms": 0.5, "formation_energy_eV_per_atom": -2.017, "structure_is_by_analogy": true}], "energy_above_that_mixture_meV_per_atom": 12}, "notes_on_the_results": {"notes": ["Through its 3 Se and 3 S, Sc1 shares a face with 1 Sc, edges with 9 Sc, and corners with 9 Sc (Sc–Se/S–Sc 135 to 180°). Through its 6 S, Sc2 shares edges with 12 Sc, and corners with 6 Sc (Sc–S–Sc 180°).", "Learned potentials relaxed some other structures of this formula and put them higher, and DFT didn't calculate them, so one may still be lower. The nearest is in space group Cmmm, and is estimated to lie about 15 meV per atom higher.", "The relaxed crystal is itself among the listed phases, one built by analogy with a form of Y₄SeS₃.", "No lower state came from starting with parallel spins."]}, "run_times": {"relaxation_and_ground_state": ["The learned potential PET-MAD, first guess at the structure, which DFT may not use (16 atoms): 10 s on 4 vCPUs (Intel Xeon).", "r²SCAN single point, 5 runs (16 atoms): from 15 s (200 k-points, light settings) to 26 s (338 k-points) on 4 vCPUs (AMD EPYC), summing to 1.8 min.", "r²SCAN relaxation (16 atoms, 200 k-points, 4 steps): 11 s on 16 vCPUs (AMD EPYC).", "r²SCAN single point with band energies (16 atoms, 242 k-points, bands at 88 k-points): 15 s on 16 vCPUs (AMD EPYC).", "Together these used 15 vCPU-minutes."]}}